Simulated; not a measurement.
{"material": "amorphous SiO₂/largely crystalline HfO₂ with an oxide layer of 75% Nb and 25% Ge", "family": "dipole layers between amorphous silica and largely crystalline hafnia", "design": {"dopant": "Ge", "codopant": "Nb", "share": 75}, "added_cations_1e14_per_cm2": {"Ge": 1.81, "Nb": 5.44}, "method": "Learned potentials made this structure. NEP89 quenched the two films, and PET-MAD relaxed them, and then, with every mass set to 25 u, melted the middle of the stack at 5000 K, held it at 3200 K for 4.5 ps, cooled it to 1400 K in 9 ps and then to 100 K, and relaxed it. r²SCAN at 500 eV (PAW, Γ point, dipole correction) then relaxed it for up to 12 steps, towards 0.12 eV/Å. Atoms tagged 0 stayed where the potentials put them, and those tagged 2 moved as one body. The undoped stacks' and crystalline oxides' values were calculated beforehand in the DFT code, with the same PAW files. A threshold shift is the vacuum step of a blank, which is the same stack with a layer of HfO₂, less this stack's.", "check_against_measurements": "This method missed its check: for six elements, differences between mean shifts were 0.32 V off, where 0.25 was allowed and predicting no change gives 0.44. That supports a large change's direction, and not its size. The other quantities are unchecked. No measured shift was compared for Ge. No measured shift was compared for Nb.", "limits": "There is no silicon channel, gate metal or fixed charge, and the layer was put at the interface by hand. The potentials have no explicit long-range electrostatics. PET-MAD's energies favour large dipoles more than r²SCAN's do, so it probably exaggerates differences between layers. The slab's free faces can set its gap. The melt's height is fixed by an assumed volume for each oxide, which the added thickness mostly repeats.", "note": "This is one small glass. Its step scatters from glass to glass by 0.6 to 1.2 V, depending on the layer, so only the mean of many is a prediction. A state's shares are as the DFT code divides it among the atoms, and another division would give other shares.", "zero_of_the_shifts": "The blank only adds HfO₂ to HfO₂, which should shift nothing, yet its vacuum step lies 0.26 ± 0.05 V from that of the stack with no layer, for an unknown cause. So the zero of these shifts is unsure by about that much, and those from the blank were mostly more negative than the measured ones. This layer's mean shift is negative from the blank and positive from the stack with no layer, so the calculation doesn't show which way it moves a threshold.", "threshold_shift_of_all_cells_V": {"mean": -0.16, "standard_error": 0.061, "cells": 126, "mean_from_the_stack_with_no_layer": 0.1}, "r2SCAN": {"vacuum_step_hafnia_less_silica_eV": -0.39, "slab_gap_eV": 2.535, "highest_filled_state_shares": {"O": 0.96, "Si": 0.0, "Hf": 0.04, "Nb": 0.0, "Ge": 0.0}, "lowest_empty_state_shares": {"O": 0.3, "Si": 0.0, "Hf": 0.03, "Nb": 0.66, "Ge": 0.0}, "threshold_shift_V": -0.979, "largest_force_left_eV_per_angstrom": 0.086, "dopants": {"Ge": {"effective_coordination_number": 3.96, "oxygen_bond_angstrom": 1.755, "share_of_its_oxygens_on_Si": 0.38, "share_of_its_oxygens_on_Hf": 0.5}, "Nb": {"effective_coordination_number": 4.7, "oxygen_bond_angstrom": 1.917, "share_of_its_oxygens_on_Si": 0.08, "share_of_its_oxygens_on_Hf": 0.71}}, "Si_O_Si_bridges": 45, "oxygens_on_one_Si": 6, "O_O_bonds": 0}, "structure_from_the_learned_potentials": {"cell_angstrom": [10.5, 10.5, 30.0], "elements": "O O Si O O O O Si Si O O Si O O O Si O O Si Si Si O O Si O O O Si O O Si Si O O O O O Si Si O O O Si Si O O Si O O Si O O O O O O O O O Si O Si Si O O O O Si Si O O Si Hf O O O Hf Hf O O O Hf O Hf O Hf Hf O O Hf Hf O O O O Hf O O O O Hf Hf O Hf Hf O O O O O O O O O Hf Hf Hf Hf O O O O O Hf O O Hf O O O O Hf O O O Hf Hf O O O Hf O O O O Nb O O Ge O O O O O O O Nb O O O Nb O O Nb Nb O Ge O Nb O O", "tags": "100010111010110001101101111100110011101101010001000101011110010100001000112212121111212222222122211212122112112211121222122111111112122211221221111111111111111111111111111", "positions_angstrom": [[9.765, 3.351, 9.938], [0.514, 7.755, 8.207], [7.578, 5.099, 6.246], [5.448, 2.96, 7.6], [9.13, 9.933, 12.968], [6.96, 9.418, 6.028], [9.641, 7.805, 11.61], [8.827, 4.624, 10.35], [2.504, 0.653, 9.526], [1.35, 4.02, 5.661], [1.064, 0.613, 13.31], [0.034, 3.964, 6.646], [1.254, 1.676, 9.381], [3.31, 9.809, 13.264], [3.249, 5.728, 5.892], [6.077, 6.374, 8.499], [7.47, 6.648, 5.672], [9.56, 5.925, 9.639], [10.22, 1.804, 9.881], [3.808, 7.034, 6.656], [6.04, 3.17, 10.788], [7.318, 3.987, 10.205], [5.039, 7.69, 5.827], [8.534, 8.994, 11.784], [0.594, 5.675, 12.367], [7.178, 8.162, 12.1], [8.104, 9.962, 10.541], [3.438, 8.208, 12.934], [6.71, 7.757, 7.932], [0.316, 5.029, 7.837], [6.702, 0.11, 9.963], [2.572, 0.643, 12.68], [4.504, 6.445, 8.03], [2.979, 3.756, 7.732], [5.581, 3.546, 12.322], [2.614, 0.355, 11.095], [8.682, 5.181, 11.879], [4.164, 3.02, 8.557], [9.642, 6.377, 12.407], [9.13, 6.672, 13.93], [4.05, 3.232, 5.409], [1.73, 6.056, 9.96], [5.555, 2.891, 5.993], [10.017, 0.787, 12.871], [9.461, 0.794, 8.84], [3.743, 1.508, 8.965], [9.966, 0.881, 7.31], [5.648, 9.408, 10.306], [0.534, 10.145, 6.998], [2.902, 4.169, 6.141], [2.411, 9.718, 8.737], [6.127, 6.665, 10.11], [6.595, 4.036, 5.481], [6.358, 1.555, 10.673], [0.008, 2.388, 7.033], [3.281, 9.094, 16.79], [2.226, 7.568, 12.072], [3.062, 4.908, 12.028], [10.05, 1.238, 11.348], [0.559, 6.25, 8.848], [9.084, 4.483, 6.08], [5.922, 7.989, 11.074], [1.488, 8.949, 7.651], [4.735, 3.668, 9.921], [8.576, 0.774, 6.5], [6.12, 1.372, 5.818], [6.996, 5.216, 7.781], [7.029, 0.372, 6.754], [1.97, 6.032, 11.596], [2.605, 8.134, 6.765], [6.599, 0.377, 8.379], [6.583, 7.89, 6.308], [0.526, 2.958, 17.871], [2.629, 8.997, 20.813], [6.542, 5.541, 24.583], [1.624, 0.293, 22.777], [3.804, 3.554, 20.167], [2.734, 9.04, 23.059], [5.088, 2.094, 19.392], [9.4, 3.791, 22.579], [2.915, 1.939, 21.045], [9.85, 0.032, 17.079], [5.787, 9.494, 15.377], [0.096, 3.87, 20.857], [4.1, 2.043, 24.548], [4.773, 7.942, 15.808], [0.148, 0.29, 24.164], [4.154, 0.294, 22.583], [9.349, 2.043, 24.539], [2.737, 2.043, 23.068], [7.984, 5.54, 23.055], [9.347, 5.546, 24.535], [6.544, 9.036, 24.584], [6.32, 6.591, 15.41], [1.291, 2.041, 24.591], [5.399, 0.287, 24.168], [4.151, 3.79, 22.584], [8.79, 5.287, 20.677], [0.214, 1.821, 21.089], [6.87, 3.788, 22.776], [5.374, 5.953, 19.186], [5.398, 7.288, 24.162], [9.242, 1.925, 13.727], [5.398, 3.789, 24.169], [7.986, 2.04, 23.061], [2.096, 6.18, 16.441], [1.766, 3.45, 19.402], [1.621, 3.791, 22.778], [7.33, 6.88, 19.0], [3.999, 4.322, 14.641], [9.398, 7.29, 22.572], [6.87, 0.289, 22.774], [1.041, 5.61, 21.032], [9.49, 3.47, 19.172], [3.764, 8.703, 18.908], [0.146, 3.791, 24.167], [5.982, 0.568, 16.546], [2.734, 5.542, 23.062], [1.29, 5.543, 24.585], [9.402, 0.294, 22.576], [7.915, 9.342, 20.957], [4.148, 7.288, 22.578], [6.543, 2.037, 24.588], [1.697, 0.469, 20.408], [7.794, 1.89, 20.704], [8.926, 6.631, 16.83], [9.229, 0.394, 20.398], [5.241, 7.91, 20.018], [4.565, 7.09, 17.665], [1.954, 7.567, 18.784], [4.12, 1.29, 16.471], [0.146, 7.29, 24.159], [0.19, 9.489, 20.636], [1.617, 7.291, 22.767], [4.101, 9.039, 24.534], [7.984, 9.04, 23.054], [7.007, 8.784, 19.33], [5.598, 9.77, 18.219], [6.868, 7.29, 22.766], [1.292, 9.038, 24.584], [0.948, 7.56, 20.618], [9.35, 9.041, 24.529], [4.099, 5.543, 24.539], [0.179, 0.951, 18.815], [6.436, 1.956, 15.05], [8.06, 6.02, 15.341], [8.239, 0.278, 15.886], [2.843, 0.119, 18.755], [3.954, 3.71, 12.979], [3.229, 2.099, 12.999], [9.632, 2.186, 16.646], [10.047, 7.136, 19.135], [7.117, 1.931, 17.664], [0.164, 8.658, 16.74], [5.858, 4.261, 20.254], [8.182, 4.18, 15.301], [6.778, 2.788, 19.301], [0.04, 5.071, 17.726], [1.957, 3.427, 16.48], [3.592, 7.46, 14.344], [3.238, 4.656, 16.369], [8.54, 9.998, 18.569], [4.689, 7.756, 12.037], [8.801, 5.451, 18.832], [8.224, 2.191, 15.291], [3.728, 5.561, 20.284], [2.805, 0.289, 16.944], [7.226, 4.554, 18.226], [0.628, 7.015, 17.456], [4.248, 4.417, 17.923], [1.237, 0.785, 16.483]]}, "structure_after_r2SCAN": {"cell_angstrom": [10.5, 10.5, 30.0], "elements": "O O Si O O O O Si Si O O Si O O O Si O O Si Si Si O O Si O O O Si O O Si Si O O O O O Si Si O O O Si Si O O Si O O Si O O O O O O O O O Si O Si Si O O O O Si Si O O Si Hf O O O Hf Hf O O O Hf O Hf O Hf Hf O O Hf Hf O O O O Hf O O O O Hf Hf O Hf Hf O O O O O O O O O Hf Hf Hf Hf O O O O O Hf O O Hf O O O O Hf O O O Hf Hf O O O Hf O O O O Nb O O Ge O O O O O O O Nb O O O Nb O O Nb Nb O Ge O Nb O O", "tags": "100010111010110001101101111100110011101101010001000101011110010100001000112212121111212222222122211212122112112211121222122111111112122211221221111111111111111111111111111", "positions_angstrom": [[9.795, 3.339, 9.929], [0.514, 7.755, 8.207], [7.578, 5.099, 6.246], [5.448, 2.96, 7.6], [9.158, 9.873, 12.951], [6.96, 9.418, 6.028], [9.613, 7.726, 11.636], [8.831, 4.598, 10.33], [2.532, 0.632, 9.55], [1.35, 4.02, 5.661], [1.134, 0.455, 13.246], [0.034, 3.964, 6.646], [1.264, 1.634, 9.448], [3.404, 9.713, 13.277], [3.249, 5.728, 5.892], [6.077, 6.374, 8.499], [7.47, 6.648, 5.672], [9.551, 5.908, 9.621], [10.222, 1.782, 9.912], [3.808, 7.034, 6.656], [6.058, 3.133, 10.766], [7.334, 3.937, 10.164], [5.039, 7.69, 5.827], [8.529, 8.939, 11.79], [0.568, 5.582, 12.358], [7.153, 8.145, 12.112], [8.114, 9.909, 10.534], [3.495, 8.104, 12.98], [6.71, 7.757, 7.932], [0.316, 5.029, 7.837], [6.713, 0.071, 9.96], [2.658, 0.536, 12.684], [4.504, 6.445, 8.03], [2.979, 3.756, 7.732], [5.594, 3.493, 12.295], [2.727, 0.279, 11.093], [8.657, 5.132, 11.859], [4.164, 3.02, 8.557], [9.623, 6.298, 12.435], [9.146, 6.541, 13.974], [4.05, 3.232, 5.409], [1.716, 6.057, 9.986], [5.555, 2.891, 5.993], [10.081, 0.703, 12.886], [9.461, 0.794, 8.84], [3.743, 1.508, 8.965], [9.966, 0.881, 7.31], [5.656, 9.368, 10.289], [0.534, 10.145, 6.998], [2.902, 4.169, 6.141], [2.411, 9.718, 8.737], [6.159, 6.632, 10.103], [6.595, 4.036, 5.481], [6.37, 1.516, 10.667], [0.008, 2.388, 7.033], [3.517, 8.837, 16.897], [2.221, 7.465, 12.2], [3.038, 4.808, 12.05], [10.02, 1.249, 11.388], [0.559, 6.25, 8.848], [9.084, 4.483, 6.08], [5.921, 7.951, 11.064], [1.488, 8.949, 7.651], [4.75, 3.66, 9.914], [8.576, 0.774, 6.5], [6.12, 1.372, 5.818], [6.996, 5.216, 7.781], [7.029, 0.372, 6.754], [1.959, 5.961, 11.632], [2.605, 8.134, 6.765], [6.599, 0.377, 8.379], [6.583, 7.89, 6.308], [0.807, 2.678, 17.968], [2.926, 8.731, 20.916], [6.864, 5.266, 24.692], [1.945, 0.018, 22.886], [4.095, 3.254, 20.241], [3.056, 8.765, 23.168], [5.384, 1.808, 19.461], [9.722, 3.516, 22.687], [3.22, 1.663, 21.144], [10.105, -0.223, 17.182], [6.053, 9.171, 15.506], [0.398, 3.587, 20.969], [4.422, 1.768, 24.656], [4.95, 7.68, 15.89], [0.47, 0.015, 24.273], [4.475, 0.019, 22.692], [9.671, 1.768, 24.647], [3.059, 1.768, 23.176], [8.306, 5.265, 23.164], [9.669, 5.271, 24.643], [6.866, 8.761, 24.692], [6.469, 6.272, 15.588], [1.613, 1.766, 24.7], [5.721, 0.012, 24.277], [4.473, 3.515, 22.692], [9.072, 5.009, 20.78], [0.515, 1.54, 21.194], [7.192, 3.514, 22.885], [5.621, 5.69, 19.277], [5.719, 7.013, 24.27], [9.423, 1.793, 13.87], [5.72, 3.514, 24.278], [8.308, 1.765, 23.17], [2.377, 5.945, 16.553], [2.062, 3.158, 19.486], [1.942, 3.516, 22.886], [7.6, 6.597, 19.099], [4.122, 4.186, 14.646], [9.72, 7.015, 22.681], [7.192, 0.014, 22.882], [1.326, 5.332, 21.129], [9.796, 3.214, 19.275], [4.039, 8.446, 19.016], [0.467, 3.516, 24.275], [6.278, 0.254, 16.66], [3.056, 5.268, 23.17], [1.612, 5.268, 24.694], [9.724, 0.02, 22.685], [8.202, 9.059, 21.064], [4.47, 7.013, 22.686], [6.865, 1.762, 24.696], [1.989, 0.197, 20.523], [8.095, 1.622, 20.783], [9.176, 6.403, 16.912], [9.519, 0.107, 20.504], [5.513, 7.633, 20.114], [4.802, 6.845, 17.772], [2.22, 7.303, 18.901], [4.418, 0.993, 16.566], [0.467, 7.015, 24.267], [0.481, 9.213, 20.756], [1.939, 7.016, 22.875], [4.422, 8.764, 24.642], [8.306, 8.765, 23.162], [7.287, 8.501, 19.451], [5.88, 9.509, 18.339], [7.19, 7.015, 22.875], [1.614, 8.763, 24.692], [1.227, 7.291, 20.743], [9.671, 8.766, 24.638], [4.42, 5.268, 24.648], [0.444, 0.669, 18.927], [6.678, 1.669, 15.158], [8.234, 5.808, 15.463], [8.485, 0.026, 16.005], [3.125, -0.131, 18.859], [3.982, 3.628, 12.983], [3.274, 2.008, 13.016], [9.906, 1.921, 16.752], [10.315, 6.89, 19.245], [7.412, 1.699, 17.717], [0.441, 8.416, 16.847], [6.152, 3.978, 20.323], [8.399, 3.976, 15.435], [7.072, 2.522, 19.386], [0.302, 4.831, 17.812], [2.21, 3.192, 16.556], [3.766, 7.36, 14.371], [3.489, 4.417, 16.452], [8.808, 9.721, 18.67], [4.661, 7.662, 11.966], [9.079, 5.183, 18.937], [8.434, 1.993, 15.464], [4.012, 5.262, 20.402], [3.077, 0.041, 17.053], [7.533, 4.266, 18.306], [0.886, 6.774, 17.579], [4.519, 4.163, 17.998], [1.51, 0.555, 16.608]]}, "run_times": ["melt and quench of 2 cells with the learned potential PET-MAD, 64 runs (171 atoms): 3,231 to 6,951 s each on 4 vCPUs (AMD EPYC).", "r²SCAN relaxation, 127 runs (171 atoms): 97 to 907 s each on 16 vCPUs (AMD EPYC, Intel Xeon).", "HSE06 single point, 4 runs (171 atoms): 388 to 1,281 s each on 16 vCPUs (AMD EPYC, Intel Xeon)."]}